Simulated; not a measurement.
{"property": "adsorption energy beyond DFT", "adsorbate": "SiMe3(OMe)", "adsorbate_name": "methoxytrimethylsilane", "adsorbate_formula": "C4H12OSi", "surface": "bare α-Al₂O₃(0001)", "series": ["Adsorption of trimethylsilyl compounds, Me3SiX, on bare α-Al₂O₃(0001), changing the group X", "Adsorption of SiMe3(OMe) on bare oxides, changing the oxide", "Adsorption of SiMe3(OMe) on α-Al₂O₃(0001), changing how the surface is ended"], "definition": "The energy of the slab with one adsorbate, less those of the relaxed clean slab and the free adsorbate, so that a negative one means binding. It has no zero-point, thermal or spin–orbit term.", "slab": "The slab was cut from the bulk crystal, with 4 Al–O₃–Al layers, of which the lowest is held. Its back is bare and relaxed. Its cell has 56 Al and 84 O, and one adsorbate on one side, which is 0.73 per nm².", "structures": "A value beyond DFT is from single points on r²SCAN+rVV10's lattice and structures, and not at its own minimum. The structure with the adsorbate is the lowest found in which it stays whole, from poses that learned potentials proposed. Its O is bonded to 1 Al of the surface.", "methods": {"RPA": "Exact exchange and the RPA's correlation on PBEsol's orbitals, with PAW, cutoffs of 570 eV for the orbitals and 200 eV for the response, and the DFT code's own corrections for that cutoff and for the mesh. It takes the whole slab, without spin, in a cell 24 Å high, with the Γ point, and the free adsorbate in a box. rSE adds renormalised single excitations.", "the functionals": "Plane-wave PAW DFT, with a dipole correction and Gaussian smearing of 0.01 eV, extrapolated to none. r²SCAN+rVV10 relaxed the slabs at a cutoff of 570 eV with the Γ point. rev-vdW-DF2, RPBE-D3, HSE06-D3 and ωB97M-V are self-consistent single points on those structures, at 510 eV (570 for ωB97M-V). D3 is the dftd3 library's, with zero damping for RPBE and Becke–Johnson damping for HSE06. The free adsorbate is in a box, at Γ, relaxed from a conformer that the learned potential OrbMol chose. The DFT code's cutoffs are the middle of a smooth edge, and its single points have its search for lower electronic states. The slab's runs have no spin, and that with the adsorbate was tested for a magnetic state."}, "known_errors": {"beyond DFT": "This sort of face and adsorbate is unchecked against measurements. Against 25 measured energies of small molecules on bare MgO, TiO₂ and ZnO, RPA+rSE erred by 0.15 eV (24%) on average, nearly all by binding too strongly, which met our marks; RPA erred by 0.09 eV (15%) on average, which met our marks; r²SCAN+rVV10 erred by 0.12 eV (20%) in the same cases. In 76 adsorptions on covalent faces, mostly weak ones (with a median of 0.4 eV), correcting a cluster to CCSD(T) moved RPA+rSE by 0.03 eV (6%) on average, and the RPA alone lay 0.09 eV (17%) from the result. In tests of convergence alone, a finer mesh or a higher response cutoff moved the RPA by 0.01 eV (1%) on average.", "the functionals": "Against 25 measured energies of small molecules on bare MgO, TiO₂ and ZnO, r²SCAN+rVV10 passed our check. It missed them by 0.12 eV on average (20% of their mean), always binding too strongly, and changes between like cases by 0.08 eV (23%). The other methods' errors in the energies were 9% in rev-vdW-DF2, 17% in RPBE-D3, 24% in HSE06-D3 and 19% in ωB97M-V. None of those adsorbates had Si, so this case counts as unchecked. In 76 adsorptions of molecules on silicon and, less often, its oxide and nitride, mostly weak ones, the mean differences from our values corrected to CCSD(T) were 8% (0.05 eV) for r²SCAN+rVV10, 10% for rev-vdW-DF2, 12% for ωB97M-V, 15% for RPBE-D3 and 17% for HSE06-D3. In 70 random cases, two searches that were at least as thorough as this one differed by over 0.05 eV in five (by up to 1.2 eV, or about 50%), and in a sixth only one of them found a minimum with the molecule whole. So a lower structure is missed in a few per cent or more. In 25 cases, 1.3 to 2 times the area moved the energy by 0.02 eV on average (1%), and 0.19 at most. In 27 cases on nine crystalline faces, a slab half as thick again moved it by 0.01 eV on average (1%) and 0.08 at most, but on rutile TiO₂(110) the thickness moved it by up to 0.3 eV (12%)."}, "notes": ["In r²SCAN+rVV10 the search also met a lower product of a reaction, so the whole adsorbate is at best metastable."], "adsorption_energy_eV": {"RPA+rSE": -1.92, "RPA": -1.75, "r²SCAN+rVV10": -2.0, "rev-vdW-DF2": -1.8, "RPBE-D3": -1.84, "HSE06-D3": -2.15, "ωB97M-V": -2.05}, "agreement": "All the methods agree on the sign.", "parts_of_RPA+rSE_eV": {"without_correlation": -0.75, "RPA_correlation": -1.0, "single_excitations": -0.17}, "structure": {"about": "In Å, from the slab's nearest atom, with z along the outward normal.", "cell_ang": [[12.576, 0.0, 0.0], [-6.288, 10.891, 0.0], [0.0, 0.0, 28.0]], "adsorbate": ["Si -0.18 1.30 2.93", "C 1.14 2.57 2.64", "H 1.02 3.41 3.33", "H 1.09 2.94 1.62", "H 2.14 2.14 2.80", "C -1.89 1.89 2.57", "H -2.59 1.05 2.60", "H -2.19 2.62 3.32", "H -1.97 2.35 1.59", "C -0.09 0.61 4.66", "H -0.33 1.42 5.36", "H 0.90 0.24 4.93", "H -0.81 -0.19 4.83", "C 0.93 -1.15 2.35", "O 0.14 -0.03 1.87", "H 1.92 -0.80 2.65", "H 1.04 -1.86 1.53", "H 0.42 -1.61 3.19"], "nearest_atoms_of_the_slab": ["Al 0.00 0.00 0.00", "O 0.62 -3.01 -0.47", "O 0.68 4.06 -0.48", "O -2.19 3.58 -0.48", "O 1.53 -0.59 -0.52", "O 2.29 2.04 -0.47", "O -2.91 0.96 -0.48", "O -0.27 1.63 -0.48", "O -1.27 -1.05 -0.50", "Al -1.78 2.05 -1.35", "O 3.18 -2.62 -0.47", "Al 3.60 3.10 -0.39", "Al 1.78 -2.06 -1.63", "Al -0.90 4.67 -0.44", "Al 0.89 2.56 -1.62", "Al -4.49 1.55 -0.38", "Al 0.90 -4.68 -0.43", "Al -0.89 -2.57 -1.34", "O 3.32 4.77 -0.48", "O -4.77 3.21 -0.48", "Al 1.80 5.18 -1.34"]}, "run_times": ["the RPA on PBEsol's orbitals, in the DFT code (158 atoms): 74 s on one H200.", "the RPA on PBEsol's orbitals, in the DFT code (140 atoms): 72 s on one H100.", "the RPA on PBEsol's orbitals, for the free adsorbate, in the DFT code (18 atoms): 50 s on one H100."]}